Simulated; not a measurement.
{"formula": "Cs2Ca(TeO3)2", "space_group": "R-3m", "property": "refractive index and optical absorption", "method": {"name": "r²SCAN by independent particles, moved to HSE06's gap, without excitons, local fields, phonons or spin–orbit coupling", "program": "dft", "known_error": "In our tests on 54 crystals with direct gaps over 1.2 eV, it missed the refractive index measured below the gap by 3% on average, while Abbe numbers were about a quarter too high, and absorption near the edge was often only half the measured."}, "notes": ["Local fields, which are strong in a molecule or a molecular ion, would lower the index most along its bonds, and can halve the birefringence. If p, d or f levels of Te form a band edge, spin–orbit coupling mixes them, which can brighten a weak or forbidden transition, though not one that parity forbids.", "Coordinates of k are in the reciprocal axes of the conventional cell.", "The remaining notes are on the crystal's structure and ground state.", "The gap in r²SCAN is typically 20 to 30% too narrow, by our tests."], "structure": {"cell": {"a": 6.153, "c": 21.016}, "sites": [["Cs", "6c", 0, 0, 0.1907], ["Ca", "3a", 0, 0, 0], ["Te", "6c", 0, 0, 0.3669], ["O", "18h", 0.1581, 0.8419, 0.5951]], "relaxed_in": "r²SCAN", "starting_structure": "a calculated one, made by putting other elements into a structure from the Materials Project or the Crystallography Open Database and relaxing it with the learned potential PET-OMat"}, "values": {"refractive_index_at_long_wavelengths": 1.82, "electronic_permittivity": 3.31, "refractive_index_at_589_nm": 1.86, "refractive_index_at_589_nm_by_polarisation": {"across c": 1.9, "along c": 1.76}, "birefringence_at_long_wavelengths": 0.125, "birefringence_at_589_nm": 0.141, "abbe_number": 30, "onset_of_direct_absorption_at_1_per_μm_eV": 5.06, "onset_above_band_gap_eV": 0.12, "onset_of_direct_absorption_at_10_per_μm_eV": 5.07, "direct_absorption_at_589_nm_per_μm": 0, "efficiency_of_an_ideal_solar_cell_0.5_μm_thick_by_direct_absorption_percent": 0.0}, "ground_state": {"method": "r²SCAN", "program": "dft", "energy_above_hull_meV_per_atom": 7, "magnetic_order": "none"}, "notes_on_the_results": {"notes": ["Every transition is moved up by 0.81 eV, which makes the least direct gap 5.06 eV, as in HSE06. The band gap in HSE06 is 4.95 eV, and without phonons nothing is absorbed between the two.", "The transition across r²SCAN's least direct gap, at a point near k = (0.29, 0.33, 0.67), is weak: its Kane energy 2|p|²/m is 0.62 eV, as a mean over polarisations (0.91 across c and 0.05 along c). The first transition at that point whose mean Kane energy is 1 eV or more lies 0.99 eV higher. But absorption is strong just above that gap, so the transition across the least direct gap doesn't describe the edge.", "The polarisations' onsets lie close together: their spread, from where one reaches 1 per μm to where all do, is 0.01 eV.", "Up to 12 eV, the mean ε₂, smoothed by 0.1 eV, has 7 peaks, of which the lowest in energy and the most prominent are 2.7 at 5.5 eV, 3.3 at 8.0 eV, 4.3 at 8.8 eV and 3.7 at 10.5 eV.", "The onsets share the error of HSE06's gap. In our tests on crystals other than halides to which it gave 4 to 6 eV, HSE06 missed 14 measured band gaps by 0.4 eV on average, nearly always too narrow, and 28 edges of absorption by as much, either way."]}, "run_times": {"this_property": ["HSE06 single point with band energies (11 atoms, 25 k-points, bands at 6 k-points): 20 s on 16 vCPUs (Intel Xeon).", "r²SCAN single point with independent-particle optics (11 atoms, 108 k-points, 98 bands, k·p interpolation between the k-points): 45 s on 4 vCPUs (Intel Xeon).", "r²SCAN single point with independent-particle optics (11 atoms, 108 k-points, 1 k-point for the optics, 29 empty bands): 9 s on 4 vCPUs (AMD EPYC).", "Together these used 8.9 vCPU-minutes."]}}